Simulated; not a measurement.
{"formula": "GdAl2", "space_group": "Fd-3m", "property": "relaxed structure and ground state", "method": {"name": "r²SCAN+D3", "program": "dft", "in_general": "The crystal is relaxed with density functional theory in a plane-wave PAW code, using r²SCAN+D3, with spin. That is r²SCAN, a meta-GGA functional, with the D3(BJ) correction for dispersion forces. DFT starts from a learned potential's guess (PET-MAD or PET-OMat) where that lies near the starting structure, and from the starting structure too where the guess goes far. A few collinear magnetic orders are tried wherever a moment survives, and the relaxation keeps the starting symmetry unless such an order lowers it. All this is at 0 K, for perfectly ordered crystals, without zero-point energy, spin–orbit coupling or a Hubbard U. D3 adds an attraction between pairs of atoms, whose strength goes by their elements and their numbers of neighbours. It is used with Becke–Johnson damping and without its three-body term. D4 has one, but its pair terms differ too, since they depend on charges and have other fitted numbers. In the binding between layers, chains or molecules, that difference outweighed the triples in about half of 38 crystals that we compared. For some elements the pairs' strength can change abruptly with the number of neighbours, which put steps of up to 75 meV per atom in the energies of their measured crystals as we scaled the cells. Such steps turned up with Cr, Mn, Fe, Co, Ni, Ge, Mo, Tc, Ru, Pd, In, Sn, W, Re, Tl and Pb, though seldom with some of them."}, "structure": {"origin_choice": 2, "cell": {"a": 7.84}, "sites": [["Gd", "8a", 0.125, 0.125, 0.125], ["Al", "16d", 0.5, 0.5, 0.5]], "relaxed_in": "r²SCAN+D3", "starting_structure": "a calculated one from the Materials Project", "before_relaxation": {"space_group": "Fd-3m", "origin_choice": 2, "cell": {"a": 7.884}, "sites": [["Gd", "8a", 0.125, 0.125, 0.125], ["Al", "16d", 0.5, 0.5, 0.5]]}}, "values": {"volume_Å3_per_atom": 20.08, "density_g_per_cm3": 5.82, "formation_energy_eV_per_atom": -0.579, "band_gap_eV": 0.0, "magnetic_order": "ferromagnetic", "net_spin_moment_μB_per_formula_unit": 7.57, "largest_atomic_spin_moment_μB": 7.33}, "notes_on_the_results": {"notes": ["Relaxed GdAl₂: space group Fd-3m, 6 atoms in the primitive cell, 20.08 Å³ per atom, 5.82 g/cm³", "Neighbours: Gd has 12 Al at 3.25 Å and 4 Gd at 3.39 Å. Al has 6 Al at 2.77 Å and 6 Gd at 3.25 Å [icosahedron].", "Formation energy: −0.579 eV per atom, from ferromagnetic hcp Gd (space group P6_3/mmc) and fcc Al (space group Fm-3m).", "Magnetism: ferromagnetic, with a net moment of 7.57 μB per formula unit (μ₀M = 1.465 T). The moments within atomic spheres, whose radii are about 0.4 of each atom's shortest bond and so grow with it, are Gd 7.33, Al −0.04 μB.", "This is the lowest state found from six collinear starts. On the structure relaxed from parallel spins, rougher runs with fewer k-points give the states these energies in meV per Gd, by the share of Gd–Gd pairs that are opposed: parallel, 0; 1/4 at 3.39 Å and 7/12 at 6.50 Å, +19.6; 1/4 at 3.39 Å and 3/4 at 6.50 Å, +26; half at 3.39 Å and half at 6.50 Å, +37; all at 3.39 Å and all at 6.50 Å, +64. With each relaxed and with the full k-points, the best other state lies 22 meV per Gd higher. The list leaves out further states, from +78 up.", "Band gap (r²SCAN+D3): none, so it is a metal. The density of states at the Fermi level, averaged over about 0.1 eV, is 0.34 per eV per atom. Its spin polarisation is 10%, in favour of the minority spin."]}, "run_times": {"this_calculation": ["r²SCAN+D3 single point, 7 runs (6 atoms, spin-polarised): from 8 s (4×4×4 k-mesh) to 19 s (1,024 k-points) on 4 vCPUs (AMD EPYC), summing to 83 s.", "r²SCAN+D3 single point, 6 runs (spin-polarised): from 4 s (12 atoms, 256 k-points, light settings) to 35 s (24 atoms, 256 k-points) on 16 vCPUs (AMD EPYC), summing to 67 s.", "r²SCAN+D3 relaxation (6 atoms, 7×7×7 k-mesh, spin-polarised, 4 steps): 21 s on 4 vCPUs (AMD EPYC).", "r²SCAN+D3 relaxation, 2 runs (spin-polarised): 10 s (12 atoms, 196 k-points, 5 steps) and 14 s (24 atoms, 90 k-points, 4 steps) on 16 vCPUs (AMD EPYC).", "r²SCAN+D3 single point with band energies (6 atoms, 1,024 k-points, bands at 72 k-points, spin-polarised): 30 s on 4 vCPUs (AMD EPYC).", "s-dftd3, D3 dispersion energies at several volumes (6 atoms): 1 s on 4 vCPUs (Intel Xeon).", "Together these used 33 vCPU-minutes."]}}